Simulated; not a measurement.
{"step": "CH3NC(CH3)NCH* → CH3NC(CH3)NC* + H*", "face": "RhAl(110)", "about": "Part of a network of reactions for the thermal atomic layer deposition of RhAl on itself. The slab was cut from the crystal at rev-vdW-DF2's lattice (a = 2.990 Å), and is 6.4 Å thick, with its lowest 50% of atoms held and Al and Rh outermost. In rev-vdW-DF2 it had the lowest surface energy of 8 endings of 5 low-index faces that aren't polar, each in its smallest cell, at chemical potentials midway between those of the film's equilibria with its two neighbouring solids. In rev-vdW-DF2's tests of this slab with Cl, CO and an adatom, a finer k-mesh than the energies' moved an energy of adsorption by up to 0.04 eV (2.3%), a wider cell (where the site was the same) by 0.009 eV (0.5%), and more held layers by 0.06 eV (3.7%), where the percentages are of those energies' mean size.", "method": "Plane-wave PAW DFT in our DFT code. rev-vdW-DF2 made the structures and vibrations, from starts that learned potentials proposed, and r²SCAN+rVV10, optB88-vdW and RPBE are single points on those structures. optB88-vdW is close kin to rev-vdW-DF2, so their agreement shows little, and RPBE has no dispersion, so it binds large fragments too weakly. A star marks what is adsorbed. Each fragment is alone in its cell on a clean face, where a film that grows is crowded and rough. Energies are electronic, with no zero-point energy unless they say so. The slab is Al32Rh32, with its lowest 32 atoms held, in a cell of 1.01 nm² by 25 Å, with a dipole correction. Its k-mesh is 2×2 shifted for structures and 3×3 for energies, which are extrapolated from a Gaussian smearing of 0.2 eV. Each energy had a search for lower electronic states. rev-vdW-DF2's also tested for a magnet, and the other methods have spin only where it found one. Wavenumbers are with the slab held still, so by the reduced mass the stretch of a bond to one of its atoms is too low, by up to about half where that atom is much the lighter. Reactants and products are each at their lowest found, and apart, from runs that aren't among those timed here. Atoms count as bonded within 1.22 times the sum of their covalent radii plus 0.1 Å, and hollows of different stacking aren't told apart.", "search": "The learned potential PET-MAD began 18 scans and 40 guesses with the bonds half made, and refined the lowest, which it also tried at 24 other places. Another learned potential climbed from 32 copies of the lowest tops. DFT tried 3 of the lowest paths, and a lower one may exist. Moves between sites and conformers are taken to be faster than the step. One calculator jumped between all these structures, which is the likely cause of any warning on its trajectory's energy.", "known_errors": ["Against 15 barriers of small molecules on Ru, Rh, Ir and NiAl, derived from measurements (three are those of functionals that match molecular beams, one of them RPBE), the mean absolute error was 0.41 eV (46% of the mean size) in rev-vdW-DF2, 0.50 (55%) in r²SCAN+rVV10, 0.35 (39%) in optB88-vdW and 0.16 (18%) in RPBE. On average rev-vdW-DF2 put the 7 from the gas 0.56 eV (77%) too low, the 5 splittings on the surface 0.29 eV (31%) too low and the 3 recombinations 0.28 eV (22%) too high. In rev-vdW-DF2, 29 differences between them of over 0.2 eV (0.87 on average) were 58% off, and 86% had the right sign. So rev-vdW-DF2 missed our pass mark (0.2 eV and 25%, with differences under 50% off and 85% right in sign). RPBE met it. Trends between faces are barely tested. No measured case had a halogen, a precursor or a large ligand, or was on Mo or a silicide.", "A random 162 steps were searched again on PET-MAD alone, about three times as hard and from another seed. In rev-vdW-DF2 its top was over 0.1 eV lower (about 14% of a typical barrier) in 24, and that much higher in 11. Only 10 of the lower ones were converged saddles that lead to the products, and those were at most 0.5 eV lower.", "As a test of the program alone, VASP made r²SCAN+rVV10 single points on the same structures for 1099 steps of smaller fragments without spin. Its barriers differed from our DFT code's by a mean 0.004 eV (0.6% of their mean size), and by at most 0.03."], "outcome": "The top is a saddle that was converged on DFT's forces, with a negative curvature along its mode. DFT relaxations from its two sides gave the structures before and after it. Those could stop at 0.05 eV/Å, so either may be a shelf and no true minimum.", "top_above_the_reactants_eV": {"rev-vdW-DF2": 0.96, "r²SCAN+rVV10": 1.03, "optB88-vdW": 0.97, "RPBE": 0.74, "range": "0.29 eV, 31% of their mean size (0.07 eV without RPBE)"}, "reaction_energy_eV": {"rev-vdW-DF2": -0.03, "r²SCAN+rVV10": 0.0, "optB88-vdW": -0.02, "RPBE": -0.27, "range": "0.27 eV, of values near zero (0.03 eV without RPBE)", "signs": "too near zero to tell"}, "rates": {"about": "By transition-state theory, at kT/h over the highest in free energy of the top and the two sides, with no tunnelling, diffusion or count of equivalent paths. Where two fragments meet, a constant is per site, and is to be multiplied by both coverages. The adsorbate's atoms vibrate harmonically on a rigid slab, with imaginary modes and those under 50 cm⁻¹ raised to that, which understates the entropy of what is loosely bound.", "°C": [200, 300, 400], "forward": {"rev-vdW-DF2_zero_point_change_to_the_top_eV": -0.15, "rev-vdW-DF2_prefactor_over_the_top_at_300_°C_per_s": "9.3e+12", "log10_rate_constant_per_s": {"rev-vdW-DF2": [4.2, 5.8, 6.9], "r²SCAN+rVV10": [3.5, 5.2, 6.4], "optB88-vdW": [4.1, 5.7, 6.9], "RPBE": [6.6, 7.8, 8.6], "range": [3.1, 2.6, 2.2], "range_without_RPBE": [0.7, 0.6, 0.5]}}, "backward": {"rev-vdW-DF2_zero_point_change_to_the_top_eV": -0.01, "rev-vdW-DF2_prefactor_over_the_top_at_300_°C_per_s": "6.6e+12", "log10_rate_constant_per_s": {"rev-vdW-DF2": [2.3, 4.2, 5.5], "r²SCAN+rVV10": [1.9, 3.9, 5.2], "optB88-vdW": [2.3, 4.2, 5.5], "RPBE": [2.1, 4.0, 5.4], "range": [0.4, 0.3, 0.3], "range_without_RPBE": [0.4, 0.3, 0.3]}}}, "in_rev-vdW-DF2": {"apart": {"CH3NC(CH3)NCH*": "C to 2 Rh; N to 1 Al and 1 Rh; N to 1 Al", "CH3NC(CH3)NC*": "C to 2 Al and 2 Rh; N to 1 Al", "H*": "H to 1 Al and 2 Rh"}, "along_the_path": {"before": {"eV_against_the_top_on_the_structures_mesh": -0.38, "parting_C1–H2_Å": 1.1, "bonded": "C to 1 Rh; N to 1 Al"}, "top": {"eV_against_the_top_on_the_structures_mesh": 0.0, "parting_C1–H2_Å": 1.47, "bonded": "C to 1 Al and 2 Rh; H to 1 Rh; N to 1 Al"}, "after": {"eV_against_the_top_on_the_structures_mesh": -0.71, "parting_C1–H2_Å": 3.32, "bonded": "C to 1 Al and 2 Rh; H to 2 Rh; N to 1 Al"}}, "at_the_top": {"bonds_to_the_slab_Å": {"C1–Rh(s)": [1.99, 2.25], "C1–Al(s)": [2.36], "H2–Rh(s)": [1.66], "N9–Al(s)": [2.0]}, "own_bonds_Å": {"C1–N3": 1.29, "N3–C4": 1.36, "C4–C5": 1.5, "C4–N9": 1.32, "N9–C10": 1.47}, "bader_charge_e": -0.83, "bader_charges_e": {"C1": 0.21, "N3": -1.22, "C4": 1.03, "C5": 0.03, "N9": -1.31, "C10": 0.3}, "work_function_eV": {"clean": 5.05, "with_it": 4.0}, "d_band_centre_of_the_bonded_atoms_when_clean_eV": -1.61, "largest_move_of_a_slab_atom_Å": 0.42, "wavenumbers_cm-1": "583i 50 86 111 129 153 203 213 278 306 346 362 431 479 563 589 621 823 975 1005 1053 1075 1118 1275 1346 1373 1415 1422 1425 1440 1468 1494 1807 2899 2942 2964 2992 2996 3064", "structure_Å": "C1 0.00 0.00 1.40; H2 -0.30 -1.43 1.60; N3 -0.33 0.45 2.57; C4 -0.16 1.69 3.09; C5 -0.22 1.73 4.59; H6 0.63 2.29 5.01; H7 -0.21 0.71 4.98; H8 -1.13 2.24 4.94; N9 -0.04 2.79 2.37; C10 -0.04 4.07 3.09; H11 -0.05 4.89 2.36; H12 -0.93 4.17 3.73; H13 0.86 4.17 3.72; Al(s) -1.63 0.77 -0.12; Rh(s) -0.58 -1.65 -0.02; Rh(s) 1.10 0.58 -0.14; Al(s) 0.20 3.00 0.40"}}, "run_times": ["a search for a fragment's poses with the learned potential PET-MAD (77 atoms): 522 s on 16 vCPUs (AMD EPYC).", "a search for a step's saddles with the learned potential PET-MAD (77 atoms): 370 s on 16 vCPUs (AMD EPYC).", "rev-vdW-DF2 search for a saddle and its ends in our DFT code, with the learned potential PET-MAD choosing the steps, 2 runs (77 atoms): 398 to 1,272 s each on 16 vCPUs (AMD EPYC, Intel Xeon).", "rev-vdW-DF2 relaxation of a slab in our DFT code (64 atoms): 21 s on 16 vCPUs (AMD EPYC).", "rev-vdW-DF2 single point on a slab in our DFT code, with a search for lower electronic states, 3 runs (64 to 77 atoms): 12 to 153 s each on 16 vCPUs (AMD EPYC).", "r²SCAN+rVV10 single point on a slab in our DFT code, with a search for lower electronic states, 2 runs (64 to 77 atoms): 72 to 101 s each on 16 vCPUs (AMD EPYC).", "optB88-vdW single point on a slab in our DFT code, with a search for lower electronic states, 2 runs (64 to 77 atoms): 21 to 49 s each on 16 vCPUs (AMD EPYC, Intel Xeon).", "RPBE single point on a slab in our DFT code, with a search for lower electronic states, 2 runs (64 to 77 atoms): 18 to 24 s each on 16 vCPUs (AMD EPYC).", "searches for saddles and their ends with a learned potential, and not DFT (77 atoms): 7 s on one shared H100.", "rev-vdW-DF2 force constants of an adsorbate by finite differences in our DFT code, 3 runs (77 atoms): 640 to 1,944 s each on 16 vCPUs (Intel Xeon)."]}